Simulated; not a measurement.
{"title": "Ligand exchange on a hydrogen-ended face, on Si(100)-(2×1), with one H on each dimer atom: Hf(NEtMe)₄ binds at Si–H and loses NEtMe as HNEtMe", "sort": "ligand exchange on a hydrogen-ended face", "process": "Steps of this sort occur in a precursor's half-cycle of atomic layer deposition. These molecules and this surface are one of many combinations that were calculated for comparison, and need not be a working process.", "equation": "Si–H* + Hf(NEtMe)₄ → Si–Hf(NEtMe)₃* + HNEtMe", "notation": "A star marks what is bound to the surface. NEtMe is ethylmethylamido.", "surface": "Si(100)-(2×1), with one H on each dimer atom", "molecules": ["Hf(NEtMe)₄, tetrakis(ethylmethylamido)hafnium (TEMAH)", "HNEtMe, ethylmethylamine"], "series": [{"series": "on several surfaces: Hf(NEtMe)₄ binds at X–H and loses NEtMe as HNEtMe", "what_changes": "the surface", "here": "Si(100)-(2×1), with one H on each dimer atom"}, {"series": "on Si(100)-(2×1), with one H on each dimer atom: M(NEtMe)₄ binds at Si–H and loses NEtMe as HNEtMe", "what_changes": "the central atom M", "here": "Hf"}, {"series": "on Si(100)-(2×1), with one H on each dimer atom: HfL₄ binds at Si–H and loses L as HL", "what_changes": "the ligand L", "here": "NEtMe"}], "method": {"slab": "The slab was cut from the bulk crystal, with 7 atomic layers and an H-capped back. The lowest 2 layers and their H are held. The cell has r²SCAN+rVV10's own lattice constants. This is the flat monohydride, whereas a wafer that was last cleaned in HF is rougher and richer in H. For this record DFT relaxed all but the 32 held atoms of the slab's 80 (Si₅₆H₂₄), in a periodic cell of 10.87 by 10.87 Å at 90° (1.18 nm²) that is 30 Å high.", "dft": "Plane-wave PAW DFT in our DFT code, with a cutoff of 510 eV (around which the plane waves fade out), a 2×2 mesh of k-points shifted from Γ by 0.5 and 0.5 of a step, Gaussian smearing of 0.01 eV and a dipole correction. Each gas is one molecule in a box, at the same cutoff. Structures were converged on r²SCAN+rVV10's own forces, to 0.03 eV/Å unless a doubt says otherwise, by our optimiser, in which a learned potential only chooses the next point. Each energy is then a single point with a search for lower electronic states, magnetic ones included. The values in HSE06-D3(BJ), rev-vdW-DF2, RPBE and ωB97M-V are such single points on r²SCAN+rVV10's structures, and not those methods' own minima or saddles. RPBE has no dispersion term, so can put a state that dispersion binds, as it does a large adsorbed molecule, far too high.", "search": "Paths were searched with the potential PET-MAD (PET-MAD-S 1.6, learned from r²SCAN without spin), with D3(BJ) added. From 2 choices of reacting atoms it relaxed 224 poses with the bonds half made, tried to climb from 37 of them to saddles, and drove the bonds from 20 other starts, and found 37 paths, repeats included. A second learned potential made 191 further searches for saddles and relaxed 200 poses of the adsorbed gas. The path that is given began as the second potential's proposal. 6 of the lowest paths were then tried in DFT. The record gives one that runs downhill from the gas if there is one, and otherwise the lowest, preferring those without side reactions. Each saddle has a negative curvature in DFT, and was followed down on both sides. A lower path, or another reaction altogether, may exist. Any barrier between the gas and the path's start wasn't searched for in DFT.", "zero_point_terms": "They are harmonic, from the vibrations of 18 atoms at and around the reacting bonds, with all the others held. Each is for r²SCAN+rVV10's own states, and needn't suit a method whose value is between others. None is given for a value whose free molecule isn't wholly among those atoms.", "warnings": "The optimiser's points go through the program's interface for dynamics, which can warn of a trajectory's energy whenever the search jumps to an unrelated structure. A real change of electronic state at a given structure shows against its single point, and is then listed as a doubt."}, "known_errors": ["This sort of step hasn't been checked against measurements. Where 17 of our saddles' energies from the gas were set against experiments, mostly for small molecules on silicon and metals, r²SCAN+rVV10 was off by 0.38 eV on average (70% of their mean size), and too low in 16. On the same structures the error was 0.30 eV (55%) in rev-vdW-DF2, 0.28 eV (51%) in RPBE.", "In 97 random steps of this kind, searched with one potential, a second search with twice the tries found a path more than 0.1 eV lower, or one with no barrier, in 16, where barriers averaged 0.9 eV. Three slower ones hadn't ended, and neither search can find a mechanism that wasn't among its routes.", "On our structures, mostly of non-metals, VASP's single points repeated 133 of r²SCAN+rVV10's barriers to 0.008 eV on average (1% of their mean size), and 159 reaction energies to 0.012 eV (1%). A finer k-mesh moved such values by under 0.01 eV on average (under 1%), and by 0.17 eV at most.", "Energies are electronic ones, extrapolated to no smearing, with no zero-point, thermal or entropy terms and no spin–orbit coupling. They hold for this slab and coverage, and the slab's size wasn't varied for this case."], "doubts": ["Some of these results are doubtful; see the notes after them."], "reacting_bonds": {"site_and_mechanism": "at a SiH bonded to three Si, with that group's own hydrogen", "bonds_to_form": ["H79–N96", "Hf81–Si55"], "bonds_to_break": ["Si55–H79"], "bonds_free_to_break_or_stay": ["Hf81–N96"]}, "outcome": "One saddle was found on the path. The path's largest rise is from the adsorbed complex to the products apart.", "values": [{"quantity": "barrier, for a part of the step", "definition": "The energy of the saddle less that of the adsorbed complex. The path itself starts 0.05 eV above the latter, and no barrier between those two was calculated.", "eV": {"r²SCAN+rVV10": 0.6, "HSE06-D3(BJ)": 0.57, "rev-vdW-DF2": 0.56, "RPBE": 0.54, "ωB97M-V": 0.87}, "agreement": "The slab's 4 methods with dispersion span 0.31 eV, or 52% of r²SCAN+rVV10's value.", "zero_point_term_to_add_eV": {"r²SCAN+rVV10": -0.03}}, {"quantity": "saddle's energy from the gas, for a part of the step", "definition": "The energy of the saddle less that of the reactants apart. It's negative where the saddle lies below the gas's level.", "eV": {"r²SCAN+rVV10": -0.21, "HSE06-D3(BJ)": -0.41, "rev-vdW-DF2": -0.23, "RPBE": 1.21, "ωB97M-V": -0.12}, "agreement": "The slab's 4 methods with dispersion agree on the sign, and span 0.29 eV, or 138% of r²SCAN+rVV10's value. RPBE, without dispersion, has the opposite sign to r²SCAN+rVV10."}, {"quantity": "reverse barrier, for a part of the step", "definition": "The energy of the saddle less that of the path's end.", "eV": {"r²SCAN+rVV10": 0.14, "HSE06-D3(BJ)": 0.24, "rev-vdW-DF2": 0.07, "RPBE": -0.41, "ωB97M-V": 0.41}, "agreement": "The slab's 4 methods with dispersion span 0.34 eV, or 243% of r²SCAN+rVV10's value. RPBE, without dispersion, has the opposite sign to r²SCAN+rVV10.", "zero_point_term_to_add_eV": {"r²SCAN+rVV10": -0.2}}, {"quantity": "largest rise", "definition": "Each method's own largest rise from one state to a later one, between the reactants and the products, among the states that it calculated. In r²SCAN+rVV10 it's from the adsorbed complex to the products apart.", "eV": {"r²SCAN+rVV10": 0.83, "HSE06-D3(BJ)": 0.66, "rev-vdW-DF2": 0.76, "RPBE": 1.62, "ωB97M-V": 0.93}, "agreement": "The slab's 4 methods with dispersion span 0.27 eV, or 33% of r²SCAN+rVV10's value."}, {"quantity": "adsorption energy", "definition": "The energy of the adsorbed complex less that of the reactants apart. It's negative where the gas binds, before it reacts. Only places near the reacting sites were searched.", "eV": {"r²SCAN+rVV10": -0.81, "HSE06-D3(BJ)": -0.98, "rev-vdW-DF2": -0.78, "RPBE": 0.67, "ωB97M-V": -0.99}, "agreement": "The slab's 4 methods with dispersion agree on the sign, and span 0.21 eV, or 26% of r²SCAN+rVV10's value. RPBE, without dispersion, has the opposite sign to r²SCAN+rVV10."}, {"quantity": "reaction energy", "definition": "The energy of the products apart less that of the reactants apart. It's negative where the step releases energy. The surface after was relaxed from this path's end, and may not be in its lowest form.", "eV": {"r²SCAN+rVV10": 0.02, "HSE06-D3(BJ)": -0.32, "rev-vdW-DF2": -0.03, "RPBE": 0.66, "ωB97M-V": -0.06}, "agreement": "The slab's 4 methods with dispersion lie on both sides of zero, and span 0.34 eV."}, {"quantity": "reaction energy to the lowest product found", "definition": "The same equation's energy, to the lowest product of a separate search over sites and conformers, which a learned potential proposed and DFT relaxed. No path to that product was calculated. This case's series take this value. Its route or site, before it relaxed: at a SiH bonded to three Si, with that group's own hydrogen. In it Si55 is bonded to Si42, Si47, Si54 and Hf81; Hf81 is bonded to N108, N96, N120, Si55, C107 and C121.", "eV": {"r²SCAN+rVV10": -0.25, "HSE06-D3(BJ)": -0.61, "rev-vdW-DF2": -0.29, "RPBE": 0.54, "ωB97M-V": -0.36}, "agreement": "The slab's 4 methods with dispersion agree on the sign, and span 0.36 eV, or 144% of r²SCAN+rVV10's value. RPBE, without dispersion, has the opposite sign to r²SCAN+rVV10."}, {"quantity": "reaction energy before anything leaves", "definition": "The energy of the path's end less that of the reactants apart.", "eV": {"r²SCAN+rVV10": -0.35, "HSE06-D3(BJ)": -0.65, "rev-vdW-DF2": -0.3, "RPBE": 1.62, "ωB97M-V": -0.53}, "agreement": "The slab's 4 methods with dispersion agree on the sign, and span 0.35 eV, or 100% of r²SCAN+rVV10's value. RPBE, without dispersion, has the opposite sign to r²SCAN+rVV10."}, {"quantity": "desorption energy of what leaves", "definition": "The energy of the products apart less that of the path's end. It includes the surface's relaxation afterwards, and no barrier to it was searched for.", "eV": {"r²SCAN+rVV10": 0.37, "HSE06-D3(BJ)": 0.33, "rev-vdW-DF2": 0.27, "RPBE": -0.95, "ωB97M-V": 0.47}, "agreement": "The slab's 4 methods with dispersion agree on the sign, and span 0.20 eV, or 54% of r²SCAN+rVV10's value. RPBE, without dispersion, has the opposite sign to r²SCAN+rVV10."}], "notes": ["Where two minima follow each other on the path, the saddle between them wasn't located. They can differ in conformation or in bonding.", "No rate is given, since the barrier or the vibrations that were calculated don't support one.", "HSE06-D3(BJ)'s values are less sure, since the program warned of the saddle and the path's end (dispersion reference change)."], "states": {"about": "All of these are r²SCAN+rVV10's, unless a key names another method. An atom's number is its place in the cell, and a bonded neighbour is any atom within about 1.3 times the sum of the covalent radii, which at a saddle can be a mere contact. Energies count from the surface before the step, with any arriving gas far away. An imaginary wavenumber is from DFT's curvature along a direction that the optimiser's model gave, so its size is a lower limit. Stiff vibrations are the harmonic ones above 1300 cm⁻¹, of the atoms around the reacting bonds alone. Bader's charges are left out where their basins were doubtful, and on a slab with covalent bonds between like atoms, where their signs can mislead. Löwdin's are on another scale, and are too positive by the electrons that their orbitals miss, as their mean shows. A slab's gap and edges are those of the whole thin slab at its k-points, surface states and underside included, so they aren't the material's own. Those points omit Γ, so they can overstate even the slab's gap, and serve only to compare states. Where a molecule has no bound empty level, its LUMO is a state of its box. The dipole is the whole cell's, and is positive where its positive end is on top.", "in_order": [{"state": "the surface before the step", "is": "a minimum", "lengths_Å": {"Si55–H79": 1.49}, "stiff_vibrations_per_cm": [2154, 2161], "bonded_neighbours_Å": {"Si55": "H79 1.49, Si42 2.36, Si47 2.36, Si54 2.41", "H79": "Si55 1.49"}, "loewdin_charges_e": {"Si55": 0.15, "H79": -0.04, "mean of all atoms": 0.04}, "gap_eV": {"r²SCAN+rVV10": 1.69, "HSE06-D3(BJ)": 2.12}, "band_edges_from_the_vacuum_eV": {"r²SCAN+rVV10": {"highest_filled": -5.24, "lowest_empty": -3.56}, "HSE06-D3(BJ)": {"highest_filled": -5.49, "lowest_empty": -3.37}}, "dipole_e_Å": 0.04}, {"state": "the arriving gas", "is": "a molecule of HfC₁₂H₃₂N₄", "lengths_Å": {"Hf81–N96": 2.03}, "bonded_neighbours_Å": {"Hf81": "N96 2.03, N84 2.04, N120 2.05, N108 2.05", "N96": "C95 1.45, C97 1.45, Hf81 2.03"}, "loewdin_charges_e": {"Hf81": 1.3, "N96": -0.44, "mean of all atoms": 0.03}, "homo_lumo_gap_eV": {"r²SCAN+rVV10": 4.32, "HSE06-D3(BJ)": 4.77}}, {"state": "the adsorbed complex", "is": "a minimum off the path, the lowest that was found with the gas whole, which may lie at another site", "energy_eV": -0.81, "lengths_Å": {"Hf81–N96": 2.05, "H125–H80": 2.17, "H98–H74": 2.18}, "bonded_neighbours_Å": {"H74": "Si50 1.49", "H80": "Si56 1.49", "Hf81": "N84 2.03, N108 2.04, N96 2.05, N120 2.05", "N96": "C97 1.44, C95 1.46, Hf81 2.05", "H98": "C94 1.09", "H125": "C119 1.10"}, "loewdin_charges_e": {"H74": -0.06, "H80": -0.06, "Hf81": 1.3, "N96": -0.44, "H98": 0.18, "H125": 0.15, "mean of all atoms": 0.03}, "gap_eV": {"r²SCAN+rVV10": 1.41, "HSE06-D3(BJ)": 2.11}, "dipole_e_Å": 0.2}, {"state": "the path's start", "is": "a minimum", "energy_eV": -0.76, "lengths_Å": {"H79–N96": 2.51, "Hf81–Si55": 4.71, "Si55–H79": 1.49, "Hf81–N96": 2.05}}, {"state": "the saddle", "is": "a saddle", "energy_eV": -0.21, "lengths_Å": {"H79–N96": 1.31, "Hf81–Si55": 4.38, "Si55–H79": 1.84, "Hf81–N96": 2.18}, "angles_deg": {"Si55–H79–N96": 167, "Hf81–N96–H79": 102, "H79–Si55–Hf81": 22, "N96–Hf81–Si55": 42}, "imaginary_wavenumber_per_cm": 926, "bonded_neighbours_Å": {"Si55": "H79 1.84, Si42 2.37, Si47 2.37, Si54 2.41", "H79": "N96 1.31, Si55 1.84", "Hf81": "N108 2.00, N84 2.01, N120 2.01, N96 2.18, C107 2.87", "N96": "H79 1.31, C97 1.47, C95 1.48, Hf81 2.18"}, "loewdin_charges_e": {"Si55": -0.19, "H79": 0.13, "Hf81": 1.31, "N96": -0.4, "mean of all atoms": 0.03}, "gap_eV": {"r²SCAN+rVV10": 1.57, "HSE06-D3(BJ)": 2.02}, "dipole_e_Å": 1.0}, {"state": "intermediate 1", "is": "a minimum", "energy_eV": -0.27, "lengths_Å": {"H79–N96": 1.1, "Hf81–Si55": 4.35, "Si55–H79": 2.13, "Hf81–N96": 2.24}}, {"state": "the path's end", "is": "a minimum", "energy_eV": -0.35, "lengths_Å": {"H79–N96": 1.02, "Hf81–Si55": 3.28, "Si55–H79": 2.63, "Hf81–N96": 2.34}, "bonded_neighbours_Å": {"Si55": "Si42 2.41, Si54 2.42, Si47 2.43, Hf81 3.28", "H79": "N96 1.02", "Hf81": "N120 2.02, N108 2.02, N84 2.04, N96 2.34, Si55 3.28", "N96": "H79 1.02, C97 1.48, C95 1.50, Hf81 2.34"}, "loewdin_charges_e": {"Si55": -0.35, "H79": 0.31, "Hf81": 1.25, "N96": -0.37, "mean of all atoms": 0.03}, "gap_eV": {"r²SCAN+rVV10": 1.66, "HSE06-D3(BJ)": 2.09}, "dipole_e_Å": 0.8}, {"state": "the surface after the step", "is": "a minimum", "lengths_Å": {"Hf81–Si55": 2.82}, "stiff_vibrations_per_cm": [2116], "bonded_neighbours_Å": {"Si55": "Si42 2.38, Si47 2.39, Si54 2.43, Hf81 2.82", "Hf81": "N84 2.00, N108 2.00, N120 2.02, C85 2.80, C107 2.82, Si55 2.82"}, "loewdin_charges_e": {"Si55": -0.31, "Hf81": 1.19, "mean of all atoms": 0.04}, "gap_eV": {"r²SCAN+rVV10": 1.68, "HSE06-D3(BJ)": 2.11}, "band_edges_from_the_vacuum_eV": {"r²SCAN+rVV10": {"highest_filled": -4.34, "lowest_empty": -2.66}, "HSE06-D3(BJ)": {"highest_filled": -4.62, "lowest_empty": -2.51}}, "dipole_e_Å": 0.63}, {"state": "the leaving gas", "is": "a molecule of C₃H₉N", "lengths_Å": {"H79–N96": 1.01}, "bonded_neighbours_Å": {"H79": "N96 1.01", "N96": "H79 1.01, C97 1.45, C95 1.45"}, "loewdin_charges_e": {"H79": 0.3, "N96": -0.41, "mean of all atoms": 0.04}, "homo_lumo_gap_eV": {"r²SCAN+rVV10": 5.15, "HSE06-D3(BJ)": 5.6}}]}, "structures": {"about": "Positions in Å of the reacting groups and the atoms that hold them, with the vacuum along +z. The slab is periodic in its plane, so two bonded atoms may be printed a cell apart. The minima and saddles are r²SCAN+rVV10's.", "the path's start": "Si42 6.88 9.44 13.72; Si47 9.59 12.15 13.74; Si54 10.36 8.65 14.94; Si55 8.66 10.35 14.96; H79 8.28 10.68 16.37; Hf81 8.17 10.17 19.64; C82 9.49 13.25 22.00; C83 9.41 11.73 22.12; N84 8.28 11.14 21.42; C85 7.00 11.37 22.07; H86 9.57 13.54 20.95; H87 8.61 13.74 22.41; H88 10.36 13.64 22.53; H89 9.36 11.46 23.19; H90 10.33 11.29 21.72; H91 6.20 10.89 21.50; H92 6.99 10.94 23.08; H93 6.74 12.43 22.16; C94 6.57 13.71 18.94; C95 7.42 12.65 18.23; N96 6.96 11.28 18.42; C97 5.75 10.97 17.70; H98 6.61 13.56 20.02; H99 5.53 13.67 18.62; H100 6.95 14.71 18.71; H101 7.49 12.88 17.15; H102 8.45 12.74 18.61; H103 4.90 11.60 17.99; H104 5.47 9.93 17.88; H105 5.88 11.10 16.61; C106 11.91 11.77 18.90; C107 10.83 10.97 18.17; N108 10.10 10.03 19.00; C109 10.93 8.92 19.45; H110 12.69 11.12 19.29; H111 11.48 12.33 19.73; H112 12.38 12.48 18.22; H113 10.11 11.67 17.72; H114 11.29 10.43 17.32; H115 10.32 8.18 19.97; H116 11.73 9.23 20.13; H117 11.41 8.41 18.59; C118 5.91 6.77 18.83; C119 7.29 7.41 18.94; N120 7.45 8.32 20.07; C121 7.29 7.67 21.35; H122 5.84 6.16 17.93; H123 5.13 7.54 18.78; H124 5.71 6.13 19.68; H125 7.50 7.98 18.01; H126 8.05 6.61 18.98; H127 7.94 6.78 21.44; H128 6.26 7.34 21.54; H129 7.56 8.36 22.15", "the saddle": "Si42 6.92 9.47 13.72; Si47 9.56 12.10 13.76; Si54 10.32 8.69 14.94; Si55 8.61 10.39 15.10; H79 8.08 10.85 16.79; Hf81 8.58 10.39 19.48; C82 9.91 13.60 21.66; C83 9.66 12.12 21.93; N84 8.59 11.56 21.12; C85 7.25 11.90 21.58; H86 10.20 13.76 20.62; H87 9.02 14.20 21.86; H88 10.71 13.98 22.31; H89 9.42 11.97 22.99; H90 10.57 11.56 21.73; H91 6.50 11.44 20.93; H92 7.07 11.53 22.59; H93 7.05 12.98 21.56; C94 7.24 13.82 18.52; C95 7.77 12.81 17.51; N96 7.53 11.39 17.86; C97 6.12 11.02 17.66; H98 7.75 13.71 19.48; H99 6.17 13.71 18.67; H100 7.42 14.83 18.14; H101 7.33 12.99 16.52; H102 8.85 12.95 17.38; H103 5.45 11.64 18.25; H104 5.97 9.97 17.94; H105 5.85 11.12 16.60; C106 12.37 11.68 19.01; C107 11.11 11.12 18.36; N108 10.49 10.00 19.06; C109 11.34 8.84 19.21; H110 13.17 10.94 19.01; H111 12.17 11.99 20.04; H112 12.72 12.55 18.44; H113 10.37 11.93 18.28; H114 11.33 10.83 17.32; H115 10.75 7.99 19.56; H116 12.15 9.00 19.93; H117 11.80 8.56 18.25; C118 6.22 7.01 18.90; C119 7.60 7.65 18.99; N120 7.73 8.65 20.05; C121 7.44 8.14 21.37; H122 6.16 6.36 18.03; H123 5.43 7.76 18.82; H124 6.01 6.40 19.79; H125 7.83 8.13 18.02; H126 8.35 6.86 19.12; H127 8.01 7.23 21.59; H128 6.38 7.90 21.51; H129 7.71 8.89 22.12", "the path's end": "Si42 6.96 9.48 13.78; Si47 9.54 12.05 13.86; Si54 10.36 8.64 14.97; Si55 8.64 10.32 15.29; H79 6.64 11.25 16.72; Hf81 8.31 10.22 18.56; C82 9.41 13.27 21.23; C83 9.35 11.75 21.14; N84 8.25 11.24 20.33; C85 6.98 11.33 21.04; H86 9.55 13.71 20.23; H87 8.50 13.69 21.66; H88 10.25 13.58 21.85; H89 9.27 11.34 22.15; H90 10.28 11.38 20.71; H91 6.21 10.73 20.54; H92 7.08 10.92 22.06; H93 6.60 12.35 21.14; C94 7.03 14.01 18.51; C95 7.43 12.94 17.52; N96 6.68 11.65 17.66; C97 5.29 11.72 18.16; H98 7.14 13.66 19.54; H99 6.00 14.34 18.35; H100 7.68 14.87 18.37; H101 7.32 13.31 16.50; H102 8.50 12.72 17.64; H103 5.27 12.17 19.15; H104 4.90 10.71 18.23; H105 4.65 12.30 17.49; C106 12.09 11.75 18.70; C107 11.30 10.76 17.86; N108 10.32 9.98 18.59; C109 10.94 8.95 19.40; H110 12.62 11.26 19.52; H111 11.44 12.52 19.13; H112 12.84 12.26 18.08; H113 10.78 11.31 17.06; H114 11.99 10.07 17.36; H115 10.19 8.32 19.88; H116 11.57 9.37 20.20; H117 11.58 8.30 18.78; C118 6.06 6.70 18.50; C119 7.40 7.42 18.37; N120 7.58 8.51 19.32; C121 7.55 8.06 20.70; H122 5.92 5.99 17.68; H123 5.24 7.41 18.48; H124 6.01 6.14 19.44; H125 7.50 7.82 17.35; H126 8.22 6.68 18.48; H127 8.18 7.16 20.83; H128 6.54 7.79 21.03; H129 7.92 8.83 21.36"}, "notes_on_the_results": {"doubts": ["Another proposed path, which might be lower, came to nothing in DFT. The path has a hump, at which no saddle was found.", "In the saddle the molecule comes within 2.7 Å of its periodic image, so the values are those of a crowded layer."]}, "run_times": ["search for the step's paths with the learned potential PET-MAD and D3(BJ) (129 atoms): 5,684 s on 16 vCPUs (Intel Xeon).", "first guesses at the step's saddles with the learned potential PET-MAD and D3(BJ) (129 atoms): 526 s on 16 vCPUs (Intel Xeon).", "searches for saddles and their ends with a learned potential, and not DFT, 3 runs (129 atoms): 28 to 243 s each on one shared H100.", "turning groups about their bonds, with no energies: 3 s on 4 vCPUs (AMD EPYC).", "relaxations with a learned potential, and not DFT, 2 runs (116 to 129 atoms): 20 to 22 s each on one shared H100.", "checks of the proposed structures with the learned potential PET-MAD and D3(BJ), 2 runs (129 atoms): 178 to 382 s each on 8 vCPUs (AMD EPYC).", "r²SCAN+rVV10 relaxation in our DFT code, with the learned potential PET-MAD choosing the steps, 10 runs (80 to 129 atoms): 33 to 274 s each on 16 vCPUs (AMD EPYC).", "r²SCAN+rVV10 single point in our DFT code, with a search for lower electronic states, 14 runs (80 to 129 atoms): 61 to 197 s each on 16 vCPUs (AMD EPYC).", "r²SCAN+rVV10 relaxation of a molecule in our DFT code, with the learned potential PET-MAD choosing the steps (49 atoms): 59 s on 16 vCPUs (AMD EPYC).", "r²SCAN+rVV10 single point of a molecule in our DFT code, with a search for lower electronic states (49 atoms): 69 s on 16 vCPUs (AMD EPYC).", "r²SCAN+rVV10 search for saddles and their ends in our DFT code, with the learned potential PET-MAD choosing the steps (129 atoms): 6,775 s on 16 vCPUs (AMD EPYC).", "search for the lowest product with the learned potential PET-MAD and D3(BJ) (129 atoms): 1,017 s on 16 vCPUs (AMD EPYC).", "r²SCAN+rVV10 relaxation of a molecule in our DFT code, with the learned potential PET-MAD choosing the steps, 2 runs (13 atoms): 32 to 34 s each on 8 vCPUs (AMD EPYC).", "r²SCAN+rVV10 single point of a molecule in our DFT code, with a search for lower electronic states, 2 runs (13 atoms): 36 s each on 8 vCPUs (AMD EPYC).", "rev-vdW-DF2 single point in our DFT code, with a search for lower electronic states, 2 runs (80 to 116 atoms): 32 to 88 s each on 16 vCPUs (AMD EPYC).", "RPBE single point in our DFT code, with a search for lower electronic states, 2 runs (80 to 116 atoms): 24 to 68 s each on 16 vCPUs (AMD EPYC).", "HSE06-D3(BJ) single point in our DFT code, with a search for lower electronic states, 2 runs (80 to 116 atoms): 20 s each on one H200.", "ωB97M-V single point in our DFT code, with a search for lower electronic states, 2 runs (80 to 116 atoms): 40 to 43 s each on one H200.", "rev-vdW-DF2 single point of a molecule in our DFT code, with a search for lower electronic states (49 atoms): 48 s on 16 vCPUs (AMD EPYC).", "RPBE single point of a molecule in our DFT code, with a search for lower electronic states (49 atoms): 21 s on 16 vCPUs (AMD EPYC).", "HSE06-D3(BJ) single point of a molecule in our DFT code, with a search for lower electronic states (49 atoms): 12 s on one H200.", "ωB97M-V single point of a molecule in our DFT code, with a search for lower electronic states (49 atoms): 19 s on one H200.", "rev-vdW-DF2 single point of a molecule in our DFT code, with a search for lower electronic states (13 atoms): 26 s on 8 vCPUs (AMD EPYC).", "RPBE single point of a molecule in our DFT code, with a search for lower electronic states (13 atoms): 16 s on 8 vCPUs (AMD EPYC).", "HSE06-D3(BJ) single point of a molecule in our DFT code, with a search for lower electronic states (13 atoms): 33 s on 8 vCPUs (AMD EPYC).", "ωB97M-V single point of a molecule in our DFT code, with a search for lower electronic states (13 atoms): 88 s on 8 vCPUs (AMD EPYC).", "rev-vdW-DF2 single points on 4 structures in our DFT code, with a search for lower electronic states (129 atoms): 337 s on 16 vCPUs (AMD EPYC).", "RPBE single points on 4 structures in our DFT code, with a search for lower electronic states (129 atoms): 268 s on 16 vCPUs (AMD EPYC).", "HSE06-D3(BJ) single points on 4 structures in our DFT code, with a search for lower electronic states (129 atoms): 65 s on one H200.", "ωB97M-V single points on 4 structures in our DFT code, with a search for lower electronic states (129 atoms): 199 s on one H200.", "r²SCAN+rVV10 force constants by finite differences in our DFT code, 6 runs (49 to 129 atoms): 232 to 1,443 s each on 16 vCPUs (AMD EPYC).", "r²SCAN+rVV10 force constants by finite differences in our DFT code (13 atoms): 263 s on 8 vCPUs (AMD EPYC)."]}